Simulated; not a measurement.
{"subject": "3C-SiC with Sb on 6.25% of the Si sites (3.0×10²¹ cm⁻³)", "series": ["Dopants on 6.25% of the Si sites of 3C-SiC (3.0×10²¹ cm⁻³)", "Sb on Si in 3C-SiC"], "host": {"name": "3C-SiC", "space_group": "F-43m", "conventional_vectors_ang": {"a": [4.357, 0.0, 0.0], "b": [0.0, 0.0, 4.357], "c": [0.0, -4.357, 0.0]}, "about": "Its lattice was relaxed beforehand in our DFT code, with r²SCAN.", "conduction_edge_at": "X", "valence_edge_at": "Γ"}, "cell": {"about": "One neutral dopant in a periodic cell with the undoped lattice, so the dopants form an ordered array, all of them substitutional, with no pairs, clusters or compensating defects. It doesn't show whether so much can be dissolved, or how much of it would be active in a real sample. In particular, one neutral dopant can't form a negative DX centre by taking another's electron.", "formula": "Si15C16Sb", "nearest_dopants_apart_ang": 7.5, "vectors_ang": [[-4.357, 4.357, 4.357], [4.357, -4.357, 4.357], [4.357, 4.357, -4.357]]}, "structure": {"method": "r²SCAN in VASP 6.6.1 (our patched build), on a k-mesh of 4×4×4, shifted off Γ, with our own optimiser. PBEsol first relaxed 6 starts with no symmetry in a cell of 64 atoms: the dopant on its site, with its neighbours moved out or in, with a bond broken in either of two ways, and shaken. r²SCAN then relaxed the lowest few there, each with the symmetry that it nearly had, and the best once more with no symmetry and a bond stretched. The lowest, and up to three others that might be lower at this concentration, were then relaxed in this cell. A form with less symmetry is taken only if it's lower by about 0.03 eV. In r²SCAN, a dopant whose valence differs from the replaced atom's began with a moment, and unless one is given lost it, or was lower without it. A hybrid's own relaxation, which wasn't run, might trap a carrier that this leaves free.", "site": "Si site, beside 4 C", "point_group": "-43m", "keeps_the_site's_symmetry": true, "dopant's_move_ang": 0.0, "bonds_ang": ["C 2.060", "C 2.060", "C 2.060", "C 2.060"], "the_replaced_atom's_bonds_ang": ["C 1.887", "C 1.887", "C 1.887", "C 1.887"], "atoms_near_the_dopant_ang": ["Sb 0.000 0.000 0.000", "C 1.190 -1.190 -1.190", "C -1.190 -1.190 1.190", "C -1.190 1.190 -1.190", "C 1.190 1.190 1.190", "Si 0.002 -2.213 2.213", "Si 0.002 2.213 -2.213", "Si -2.213 0.002 2.213", "Si 2.212 2.212 -0.002", "Si 2.212 -0.002 2.212", "Si -2.213 2.213 0.002", "Si -0.002 2.212 2.212", "Si -0.002 -2.213 -2.213", "Si 2.213 0.002 -2.213", "Si 2.213 -2.213 0.002", "Si -2.213 -0.002 -2.213", "Si -2.213 -2.213 -0.002", "C 1.074 -3.263 1.074", "C -3.263 -1.074 -1.074", "C 1.074 1.074 -3.263", "C 3.263 1.075 -1.074", "C 3.263 -1.074 1.075", "C 1.075 3.263 -1.075", "C 1.074 -1.074 3.263", "C -3.263 1.075 1.075", "C -1.074 3.263 1.074", "C -1.074 1.074 3.263", "C -1.074 -1.074 -3.263", "C -1.074 -3.263 -1.074"]}, "lattice_strain": {"method": "r²SCAN in VASP 6.6.1 (our patched build): the doped cell's stress, less the undoped cell's and corrected for the plane waves' cutoff and the forces left on its atoms, over the host's stiffness. This is the strain that would free the cell, to first order, averaged over the dopant's orientations. It includes the free carriers' own effect. The bands below are at the undoped lattice, and the gap's further change is the undoped host's under this strain, in r²SCAN.", "known_error": "Against measured lattices, for 17 dopants in Si, Ge, diamond, GaAs, GaSb and two oxides, the median error in the strain over the dopants' density was 0.25 Å³, or 9%, with every sign right, which passed our check. In those oxides, Nb's in SrTiO₃ was 1% too large, and Sn's in In₂O₃ 37% too small. It has no layered host.", "mean_linear_strain_percent": 0.901, "linear_strain_over_the_dopants'_density_ang3": 2.98, "gap's_further_change_eV": 0.018}, "bands": {"method": "Each method is a self-consistent run in VASP 6.6.1 (our patched build) on the structure above, with a Gaussian smearing of 0.08 eV and no spin–orbit coupling. Our own script unfolds its orbitals by projecting them on the host's Bloch states. A doped cell's band edge is where most of the weight of the host's edge state has gone, so the dopant's own states may lie in the gap beyond it. Where the dopant splits degenerate states, an edge or valley is the mean of those that fold onto one k-point of the cell. Changes are from the same cell with no dopant, and an edge's own shift is against the mean potential at the cores of the host's atoms beyond the dopant's neighbours. A share on an atom is that of the weight within all the atoms' spheres. Carriers count as free where over half of their orbital (or 35%, if that gives a whole number of them) lies on the host's few states nearest the edge, or nearly all on its nearest dozen, and the edge itself holds some. Two filled orbitals that share one such state evenly count as one. The plane waves reach 430 eV, with the PAW files C_GW, Sb_GW and Si_GW. The undoped host's Fermi surface for that many carriers comes from fine k-meshes of its primitive cell, in the same method, at 0 K, and gives the rigid bands' values. The unfolded band's shift and slope at 2 pairs of k-points then give the values with the dopant, and those with the same carriers in a uniform background in its place. Those points lie away from the array's Bragg planes, on HSE06's surface for the nearest of 0.5, 1, 2 or 3 carriers in the cell. An ordered array also slows an orbital just by mixing in the host's states that it folds nearby, as a random alloy wouldn't. So the slope is divided by that which the same mixture of up to 14 of the nearest would have in the rigid bands. The Fermi level and the edges keep the array's repulsion between those states, except among nearly level ones, whose mean is taken. The optical mass is ne²/ε₀ωp², with ωp unscreened, so a measured plasma edge lies lower by about √ε∞. It has no enhancement by phonons. None of these functionals has the carriers' dynamical screening, which narrows a real doped crystal's gap, and only the hybrid has part of their exchange. Levels are from the doped cell's valence edge, and their ranges are over the k-points that were run. The dopant's own are the states with over a quarter of their weight on it, within the energies that were looked at.", "known_error": "The masses missed our check against measured plasma energies: for 10 pairs of host and dopant, HSE06's median error was 32%, and the meta-GGAs' 19 to 34%. In HSE06, Mo in In₂O₃ got no mass, and counts as a miss. P in Ge was within 1%, Sn in In₂O₃ about 10% too light, C in GaAs 45% too heavy, and Nb in SrTiO₃ 65% too light. Two labs' masses for Al in ZnO themselves differ by a factor of 1.8. The rise of the absorption edge, or of the Fermi level over the valence edge, missed our check: for 10 donors in oxides and GaN, HSE06's was always above the measured one, by a median of 0.24 eV, or 82%, and the meta-GGAs' by 0.23 to 0.29 eV. It had the right order in 39 of the 41 pairs of one lab's samples that differ by over 0.05 eV. The gap's narrowing by carriers missed our check: for Si in β-Ga₂O₃ and Zn in GaAs, HSE06 gave only about 12% of that inferred from measurements, and the meta-GGAs about 5%. In our tests on F in ZnO and Al in Si, a cutoff of 620 eV with finer grids moved the meta-GGAs' change of gap, Fermi level and mass by at most 1%. For Al in 54 atoms of Si, a finer k-mesh moved HSE06's by 3%, 1% and under 1%. The array's shape matters. For 147 dopants in two shapes of cell, scaled to one concentration, r²SCAN's change of gap differed by a median of 0.012 eV (28% of it), and for one in ten by over 0.04 eV, or more than its own size. Between two shapes of cell, for 120 donors and acceptors in r²SCAN, the dopant's effect on the Fermi level differed by a median of 0.006 eV (2% of its depth), and for one in ten by over 0.04 eV (9%). Its effect on the mass differed by under 4% of the mass for nine in ten.", "HSE06, a screened hybrid": {"k_mesh": "3×3×3, through Γ", "spin": "It was run without spin.", "outcome": "Each dopant gives 1 free electron to the host's conduction band, or 3.0×10²¹ cm⁻³.", "undoped_gap_eV": 2.223, "gap_change_eV": -0.116, "conduction_edge": {"shift_eV": -0.237, "weight_kept_percent": 98, "on_the_dopant_percent": 14.0}, "valence_edge": {"shift_eV": -0.121, "weight_kept_percent": 97, "on_the_dopant_percent": 3.4}, "free_electrons": {"with_the_dopant": {"fermi_level_above_the_conduction_edge_eV": 0.991, "fermi_level_above_the_valence_edge_eV": 3.098, "optical_mass_in_electron_masses": 0.397, "unscreened_plasma_energy_eV": 3.24}, "undoped_in_a_uniform_background": {"gap_change_eV": -0.108, "fermi_level_above_the_conduction_edge_eV": 1.017, "optical_mass_in_electron_masses": 0.391, "unscreened_plasma_energy_eV": 3.26}, "undoped_with_rigid_bands": {"fermi_level_above_the_conduction_edge_eV": 0.983, "optical_mass_in_electron_masses": 0.402, "unscreened_plasma_energy_eV": 3.22, "states_at_the_fermi_level_per_eV_cm3": 5.4e+21}}, "band_at_the_fermi_surface": {"slope_over_the_undoped_band's": 1.01, "at_each_pair_of_k_points": [1.01, 1.01], "with_only_the_seven_nearest_put_down_to_the_array": 1.01, "with_the_array's_own_slowing": 1.01, "weight_kept_percent": 99, "on_the_dopant_percent": 14.0, "mostly_in_its_shell": "d", "on_the_replaced_atom_when_undoped_percent": 4.7}, "dopant's_own_levels": [{"shell": "s", "range_at_its_few_k_points_eV": [5.46, 5.63], "on_the_dopant_percent": 32}], "energies_looked_at_eV": [-1.1, 5.6], "notes": ["Its k-mesh is too coarse to give a wide band's mean level or filling, and may part one such band into several entries."]}, "r²SCAN, a meta-GGA": {"k_mesh": "6×6×6, shifted off Γ", "spin": "It was run without spin.", "outcome": "Each dopant gives 1 free electron to the host's conduction band, or 3.0×10²¹ cm⁻³.", "undoped_gap_eV": 1.72, "gap_change_eV": -0.032, "conduction_edge": {"shift_eV": -0.153, "weight_kept_percent": 98, "on_the_dopant_percent": 14.0}, "valence_edge": {"shift_eV": -0.122, "weight_kept_percent": 97, "on_the_dopant_percent": 3.1}, "free_electrons": {"with_the_dopant": {"fermi_level_above_the_conduction_edge_eV": 0.935, "fermi_level_above_the_valence_edge_eV": 2.624, "optical_mass_in_electron_masses": 0.417, "unscreened_plasma_energy_eV": 3.16}, "undoped_in_a_uniform_background": {"gap_change_eV": -0.027, "fermi_level_above_the_conduction_edge_eV": 0.963, "optical_mass_in_electron_masses": 0.411, "unscreened_plasma_energy_eV": 3.18}, "undoped_with_rigid_bands": {"fermi_level_above_the_conduction_edge_eV": 0.96, "optical_mass_in_electron_masses": 0.412, "unscreened_plasma_energy_eV": 3.18, "states_at_the_fermi_level_per_eV_cm3": 5.6e+21}, "rigid_bands'_change_with_spin_orbit_coupling": {"fermi_level's_depth_eV": 0.0, "optical_mass_percent": 0}}, "band_at_the_fermi_surface": {"slope_over_the_undoped_band's": 0.99, "at_each_pair_of_k_points": [0.98, 0.99], "with_only_the_seven_nearest_put_down_to_the_array": 0.99, "with_the_array's_own_slowing": 0.99, "weight_kept_percent": 99, "on_the_dopant_percent": 14.0, "mostly_in_its_shell": "d", "on_the_replaced_atom_when_undoped_percent": 4.7}, "dopant's_own_levels": [{"shell": "s", "lies": "in the conduction band", "mean_eV": 4.79, "range_eV": [4.22, 5.18], "filled_percent": 0, "on_the_dopant_percent": 34}], "energies_looked_at_eV": [-1.2, 5.2]}, "TASK, a meta-GGA made for band gaps": {"k_mesh": "6×6×6, shifted off Γ", "spin": "It was run without spin.", "outcome": "Each dopant gives 1 free electron to the host's conduction band, or 3.0×10²¹ cm⁻³.", "undoped_gap_eV": 1.99, "gap_change_eV": -0.089, "conduction_edge": {"shift_eV": -0.211, "weight_kept_percent": 98, "on_the_dopant_percent": 14.0}, "valence_edge": {"shift_eV": -0.123, "weight_kept_percent": 97, "on_the_dopant_percent": 3.1}, "free_electrons": {"with_the_dopant": {"fermi_level_above_the_conduction_edge_eV": 1.01, "fermi_level_above_the_valence_edge_eV": 2.911, "optical_mass_in_electron_masses": 0.388, "unscreened_plasma_energy_eV": 3.28}, "undoped_in_a_uniform_background": {"gap_change_eV": -0.087, "fermi_level_above_the_conduction_edge_eV": 1.04, "optical_mass_in_electron_masses": 0.381, "unscreened_plasma_energy_eV": 3.31}, "undoped_with_rigid_bands": {"fermi_level_above_the_conduction_edge_eV": 1.031, "optical_mass_in_electron_masses": 0.385, "unscreened_plasma_energy_eV": 3.29, "states_at_the_fermi_level_per_eV_cm3": 5.2e+21}}, "band_at_the_fermi_surface": {"slope_over_the_undoped_band's": 0.99, "at_each_pair_of_k_points": [0.99, 1.0], "with_only_the_seven_nearest_put_down_to_the_array": 0.99, "with_the_array's_own_slowing": 0.99, "weight_kept_percent": 99, "on_the_dopant_percent": 14.0, "mostly_in_its_shell": "d", "on_the_replaced_atom_when_undoped_percent": 4.7}, "dopant's_own_levels": [{"shell": "s", "lies": "in the conduction band", "mean_eV": 5.2, "range_eV": [4.67, 5.43], "filled_percent": 0, "on_the_dopant_percent": 34}], "energies_looked_at_eV": [-0.7, 5.4]}, "LAK, a meta-GGA made for gaps and bonding": {"k_mesh": "6×6×6, shifted off Γ", "spin": "It was run without spin.", "outcome": "Each dopant gives 1 free electron to the host's conduction band, or 3.0×10²¹ cm⁻³.", "undoped_gap_eV": 2.134, "gap_change_eV": -0.124, "conduction_edge": {"shift_eV": -0.238, "weight_kept_percent": 98, "on_the_dopant_percent": 14.0}, "valence_edge": {"shift_eV": -0.114, "weight_kept_percent": 97, "on_the_dopant_percent": 3.3}, "free_electrons": {"with_the_dopant": {"fermi_level_above_the_conduction_edge_eV": 0.93, "fermi_level_above_the_valence_edge_eV": 2.94, "optical_mass_in_electron_masses": 0.418, "unscreened_plasma_energy_eV": 3.16}, "undoped_in_a_uniform_background": {"gap_change_eV": -0.103, "fermi_level_above_the_conduction_edge_eV": 0.952, "optical_mass_in_electron_masses": 0.413, "unscreened_plasma_energy_eV": 3.18}, "undoped_with_rigid_bands": {"fermi_level_above_the_conduction_edge_eV": 0.94, "optical_mass_in_electron_masses": 0.418, "unscreened_plasma_energy_eV": 3.16, "states_at_the_fermi_level_per_eV_cm3": 5.6e+21}}, "band_at_the_fermi_surface": {"slope_over_the_undoped_band's": 1.0, "at_each_pair_of_k_points": [1.0, 1.0], "with_only_the_seven_nearest_put_down_to_the_array": 1.0, "with_the_array's_own_slowing": 1.0, "weight_kept_percent": 99, "on_the_dopant_percent": 14.0, "mostly_in_its_shell": "d", "on_the_replaced_atom_when_undoped_percent": 4.8}, "dopant's_own_levels": [{"shell": "s", "lies": "in the conduction band", "mean_eV": 5.21, "range_eV": [4.64, 5.56], "filled_percent": 0, "on_the_dopant_percent": 33}], "energies_looked_at_eV": [-0.7, 5.5]}, "agreement": "The methods agree on the number of free carriers. At the undoped lattice the gap narrows in HSE06, r²SCAN, TASK and LAK. Against the rigid bands', the optical mass changes by no more than 8% in HSE06, r²SCAN, TASK and LAK."}, "run_times": ["PBEsol relaxation of a doped cell in VASP, 6 runs (64 atoms): 116 to 277 s each on 8 vCPUs (AMD EPYC, Intel Xeon).", "r²SCAN relaxation of a doped cell in VASP (64 atoms): 642 s on 16 vCPUs (AMD EPYC).", "r²SCAN relaxation of a doped cell in VASP (64 atoms): 916 s on 32 vCPUs (AMD EPYC).", "r²SCAN relaxation of a doped cell in VASP (32 atoms): 242 s on 8 vCPUs (AMD EPYC).", "r²SCAN bands of the doped cell in VASP (32 atoms): 197 s on 8 vCPUs (AMD EPYC).", "r²SCAN stress of the doped cell in VASP (32 atoms): 270 s on 8 vCPUs (AMD EPYC).", "r²SCAN stress of the undoped cell in VASP (32 atoms): 257 s on 8 vCPUs (AMD EPYC).", "r²SCAN bands of the undoped cell in VASP (32 atoms): 164 s on 16 vCPUs (AMD EPYC).", "r²SCAN bands of the undoped cell with carriers in a uniform background in VASP (32 atoms): 321 s on 8 vCPUs (AMD EPYC).", "TASK bands of the doped cell in VASP (32 atoms): 259 s on 8 vCPUs (AMD EPYC).", "TASK bands of the undoped cell in VASP (32 atoms): 177 s on 16 vCPUs (AMD EPYC).", "TASK bands of the undoped cell with carriers in a uniform background in VASP (32 atoms): 172 s on 8 vCPUs (AMD EPYC).", "LAK bands of the doped cell in VASP (32 atoms): 204 s on 8 vCPUs (AMD EPYC).", "LAK bands of the undoped cell in VASP (32 atoms): 144 s on 16 vCPUs (AMD EPYC).", "LAK bands of the undoped cell with carriers in a uniform background in VASP (32 atoms): 347 s on 8 vCPUs (AMD EPYC).", "HSE06 bands of the doped cell in VASP (32 atoms): 740 s on 32 vCPUs (AMD EPYC).", "HSE06 bands of the undoped cell in VASP (32 atoms): 540 s on 32 vCPUs (Intel Xeon).", "HSE06 bands of the undoped cell with carriers in a uniform background in VASP (32 atoms): 483 s on 32 vCPUs (AMD EPYC)."]}